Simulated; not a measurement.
{"formula": "Ba2Ca2BiSbO", "space_group": "I4mm", "property": "Seebeck coefficient against doping and temperature", "of": {"carriers": "electrons"}, "method": {"name": "Boltzmann equation at a constant relaxation time, on HSE06's bands with spin–orbit coupling, as our own script fitted them to its levels and r²SCAN's", "program": "The DFT code and BoltzTraP2 26.3.1", "known_error": "In our tests on 16 doped crystals with gaps under 1 eV in r²SCAN, it missed 66 measured coefficients by 20 μV/K in the median, and nine in ten by under 70. Our checks add no k-points between the lines that a note describes, so a value can occasionally be off by several times what they show, above all where many bands cross near an edge, as in a supercell."}, "notes": ["The undoped values hang on the gap, and the coefficient above all on the assumption that electrons and holes have the same relaxation time. At 300 K they hold only for a perfect crystal, since a real one's defects can outnumber so few carriers.", "Each mass is that of one parabolic band with as many electrons and the same conductivity or Seebeck coefficient. Those are of the electrons alone, and count the undoped crystal's own among them.", "The values without an axis are for grains of all orientations side by side.", "While one sign of carrier conducts, the coefficient depends on how the relaxation time changes with energy, and not on its length. The second set of values has scattering in proportion to the density of states, which in doped crystals missed measurements by more, nearly always falling short, and sometimes had the wrong sign.", "The highest power factor is sought among the dopings of 10¹⁷ to 10²¹ per cm³ that give the coefficient the carriers' own sign, and leave the Fermi level within 0.5 eV of the gap.", "Doping only moves the Fermi level in the static crystal's bands, which is crude at 10²¹ per cm³. Phonon drag and polarons are left out, and whether the crystal can be so doped or so heated isn't calculated.", "The remaining notes are on the crystal's structure and ground state.", "The ground state's two gaps alone don't show whether spin–orbit coupling has inverted the bands.", "Without spin–orbit coupling, the gap in r²SCAN+rVV10 of a compound of Pb, Bi or Po can be far wider than the real one, as it is in PbTe and Bi₂Te₃.", "With spin–orbit coupling a gap in r²SCAN+rVV10 is usually too narrow, unless the bands are inverted, so it needn't be nearer the real one than the gap without."], "caution": "Some of these results are doubtful; see the notes after them.", "values": {"net_doping_per_cm3": [1e+18, 1e+19, 1e+20, 1e+21], "seebeck_coefficient_microvolt_per_K": {"300 K": [-304, -131, -41, null], "600 K": [-333, -215, -81, null], "900 K": [-83, -243, -117, null]}, "seebeck_coefficient_with_scattering_by_density_of_states_microvolt_per_K": {"300 K": [-249, -82, -5, null], "600 K": [-299, -150, -24, null], "900 K": [-137, -183, -49, null]}, "seebeck_coefficient_by_axis_microvolt_per_K": {"a": {"300 K": [-303, -131, -42, null], "600 K": [-330, -215, -83, null], "900 K": [-74, -243, -119, null]}, "c": {"300 K": [-314, -140, -27, null], "600 K": [-390, -215, -43, null], "900 K": [-311, -246, -63, null]}}, "conductivity_over_relaxation_time_1e18_per_ohm_m_s": {"300 K": [0.16, 1.4, 9.6, null], "600 K": [0.15, 1.3, 9.1, null], "900 K": [0.45, 1.2, 8.4, null]}, "conductivity_over_relaxation_time_by_axis_1e18_per_ohm_m_s": {"a": {"300 K": [0.23, 2.1, 14, null], "600 K": [0.22, 1.8, 13, null], "900 K": [0.66, 1.6, 12, null]}, "c": {"300 K": [0.025, 0.24, 1.7, null], "600 K": [0.024, 0.21, 1.4, null], "900 K": [0.05, 0.18, 1.1, null]}}, "undoped_seebeck_coefficient_microvolt_per_K": {"300 K": -5, "600 K": -4, "900 K": -7}, "undoped_seebeck_coefficient_with_scattering_by_density_of_states_microvolt_per_K": {"300 K": -234, "600 K": -137, "900 K": -89}, "undoped_seebeck_coefficient_by_axis_microvolt_per_K": {"a": {"300 K": 13, "600 K": 9, "900 K": 3}, "c": {"300 K": -509, "600 K": -390, "900 K": -302}}, "undoped_conductivity_over_relaxation_time_1e18_per_ohm_m_s": {"300 K": 0.00062, "600 K": 0.073, "900 K": 0.44}, "undoped_conductivity_over_relaxation_time_by_axis_1e18_per_ohm_m_s": {"a": {"300 K": 0.00089, "600 K": 0.11, "900 K": 0.64}, "c": {"300 K": 6.2e-05, "600 K": 0.0072, "900 K": 0.041}}, "undoped_carriers_of_each_sign_per_cm3": {"300 K": 2000000000000000.0, "600 K": 2.9e+17, "900 K": 2.1e+18}, "fermi_level_above_the_conduction_band_bottom_eV": {"300 K": [-0.02, 0.06, 0.25, null], "600 K": [-0.11, 0.02, 0.24, null], "900 K": [-0.15, -0.04, 0.21, null]}, "conductivity_mass_in_electron_masses": {"300 K": [0.18, 0.19, 0.29, null], "600 K": [0.21, 0.23, 0.31, null], "900 K": [0.25, 0.26, 0.34, null]}, "seebeck_mass_in_electron_masses": {"300 K": [0.23, 0.24, 0.3, null], "600 K": [0.25, 0.25, 0.3, null], "900 K": [0.27, 0.28, 0.31, null]}, "highest_power_factor_over_relaxation_time_1e10_W_per_m_K2_s": {"300 K": 2.5, "600 K": 6.7, "900 K": 12}, "doping_at_that_power_factor_per_cm3": {"300 K": 9e+18, "600 K": 3e+19, "900 K": 7e+19}, "seebeck_coefficient_at_that_power_factor_microvolt_per_K": {"300 K": -138, "600 K": -140, "900 K": -140}, "gap_of_these_bands_eV": 0.39}, "structure": {"cell": {"a": 4.908, "c": 17.73}, "sites": [["Ba", "2a", 0, 0, 0], ["Ba", "2a", 0, 0, 0.3293], ["Ca", "4b", 0, 0.5, 0.1623], ["Bi", "2a", 0, 0, 0.7914], ["Sb", "2a", 0, 0, 0.5368], ["O", "2a", 0, 0, 0.1616]], "relaxed_in": "r²SCAN+rVV10", "starting_structure": "a calculated one from the Open Quantum Materials Database"}, "ground_state": {"method": "r²SCAN+rVV10", "program": "dft", "energy_above_hull_meV_per_atom": 1, "magnetic_order": "none"}, "notes_on_the_results": {"notes": ["The bands are r²SCAN's, corrected by a fit to HSE06's own levels at 47 k-points. Near the edges the fit misses a point that is left out of it by about 1 meV, on average.", "The bands have a gap of 0.39 eV, against a gap of 0.24 eV in r²SCAN with spin–orbit coupling. HSE06 was made self-consistent on a thin k-mesh, which can widen a narrow gap by about 0.05 eV.", "Within 0.3 eV of their bottom, the conduction bands have minima at the zone-boundary point k = (0, 0, 1) (one valley). Here k is in the reciprocal axes of the conventional cell. Valleys with a barrier of under 15 meV between them count as one. Where two bands cross, the interpolation can make the crossing look like a valley.", "The sums count the calculated bands' states within 1.2 eV of the band edges, with BoltzTraP2's limit on the Fermi function's argument (fd._FD_XMAX) set to 60. For the second set, our script finds the mean squared velocity at each energy in bins of 0.005 meV, on up to eight randomly shifted k-meshes.", "BoltzTraP2 interpolated the bands from 190 k-points that symmetry leaves distinct, and misses further points near the edges by about 1 meV. The crystal's lattice planes lie up to 8.9 Å apart, so each k-point near a band edge was put on a line of 12 across the zone, at right angles to those planes. As a check, the sums were repeated with lines of half as many, and with a Fourier series that is smoother from one line to the next, each time with other random shifts. That changes the given tables of Seebeck coefficients and conductivities by 1% or less, with a coefficient's size taken as at least 86 μV/K and at most 500.", "The undoped crystal's own electrons and holes change the coefficient by 10 μV/K or more up to 10¹⁸ per cm³ at 600 K and up to 10¹⁹ at 900 K, and the second set's often at heavier doping and lower temperature too. Those values hang on the gap, and on giving electrons and holes the same relaxation time.", "A null Seebeck coefficient at one doping is where the Fermi level would lie over 0.5 eV beyond the gap, which wasn't calculated."]}, "run_times": {"this_property": ["r²SCAN single point, 2 runs (7 atoms): 8 s (75 k-points) and 12 s (243 k-points) on 4 vCPUs (AMD EPYC).", "r²SCAN single point with band energies, 2 runs (7 atoms, 100 k-points): 12 s (bands at 3 k-points) and 23 s (bands at 61 k-points) on 4 vCPUs (AMD EPYC).", "r²SCAN+SOC single point with band energies, 4 runs (7 atoms, 100 k-points): from 12 s (bands at 15 k-points) to 18 s (bands at 35 k-points) on 16 vCPUs (AMD EPYC), summing to 59 s.", "r²SCAN+SOC single point with band energies, 2 runs (7 atoms, 100 k-points): 30 s (bands at 6 k-points) and 57 s (bands at 8 k-points) on 4 vCPUs (Intel Xeon).", "Gaussian-process model of a hybrid's correction to the bands, 3 runs: 1 s each on 4 vCPUs (AMD EPYC), summing to 3 s.", "HSE06+SOC single point with band energies, 2 runs (7 atoms, 25 k-points, light settings): 81 s (bands at 18 k-points) and 1.7 min (bands at 23 k-points) on 16 vCPUs (AMD EPYC).", "r²SCAN+SOC single point with band energies (7 atoms, 100 k-points, bands at 89 k-points): 2.5 min on 16 vCPUs (Intel Xeon).", "BoltzTraP2, band interpolation and Boltzmann transport, 3 runs (7 atoms, 10 bands): from 14 s (190 irreducible k-points) to 26 s (160 irreducible k-points) on 4 vCPUs, summing to 66 s.", "BoltzTraP2, band interpolation and search for valleys (7 atoms, 10 bands, 107 irreducible k-points): 8 s on 4 vCPUs (Intel Xeon).", "Together these used 2.0 vCPU-hours."]}}